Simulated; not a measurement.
{"step": "H2O2* → OOH* + H*", "covered_by": "acac*, 4 in the cell, or 2.3 a nm²", "abbreviations": {"acac": "acetylacetonate, C5H7O2"}, "face": "Mo(110)", "about": "Part of a network of reactions for the thermal atomic layer deposition of Mo on itself. The slab was cut from the crystal at rev-vdW-DF2's lattice (a = 3.149 Å), and is 6.7 Å thick, with its lowest 50% of atoms held. In rev-vdW-DF2's tests of this slab with Cl, CO and an adatom, a finer k-mesh than the energies' moved an energy of adsorption by up to 0.03 eV (1.5%), a wider cell (where the site was the same) by 0.02 eV (0.8%), and more held layers by 0.02 eV (0.9%), where the percentages are of those energies' mean size. ", "method": "Plane-wave PAW DFT in our DFT code. rev-vdW-DF2 made the structures and vibrations, from starts that learned potentials proposed, and r²SCAN+rVV10, optB88-vdW and RPBE are single points on those structures. optB88-vdW is close kin to rev-vdW-DF2, so their agreement shows little. RPBE has no dispersion, so it binds large fragments too weakly, to the slab and to each other. A star marks what is adsorbed. Energies are electronic, with no zero-point energy unless they say so. PET-MAD ran with D3 dispersion. The slab is Mo100, with its lowest 50 atoms held, in a cell of 1.75 nm² by 25 Å, with a dipole correction. Its k-mesh is 2×2 shifted for structures and 3×3 for energies, which are extrapolated from a Gaussian smearing of 0.2 eV. Each energy had a search for lower electronic states. rev-vdW-DF2's also tested for a magnet, and the other methods have spin only where it found one. In a bond or a structure the slab's atoms are marked (s) and the layer's (l), and z is from the slab's highest atom under the layer alone. Atoms count as bonded within 1.22 times the sum of their covalent radii plus 0.1 Å, and hollows of different stacking aren't told apart. Wavenumbers are with the slab held still, so by the reduced mass the stretch of a bond to one of its atoms is too low, by up to about half where that atom is much the lighter. The layer is held still too, so the stretch of a heavy atom's bond to one of its light atoms can be several times too low. The layer's copies are spectators, and whatever the equation names is added to them. Every structure has that same count, which stay whole on the slab but are arranged anew, and its energy is taken against the layer alone, as its own search arranged it, which needn't be the lowest way. What is added can squeeze the spectators into the rest of a small cell, which can cost more than on a wide face at this coverage. Only a metal atom that is added, bare or in a complex, may bond to spectators, and not if one of its ligands is their like. Any other bond to one counts as another species, and so as another step. Whether such a layer would form, or last at a process's temperature, isn't tested here. Each reactant and product is at its lowest found, in a cell of its own with the whole layer.", "the_layer_alone_in_rev-vdW-DF2": {"copies_by_their_bonds": {"C to 1 Mo (×2); C to 2 Mo; O to 2 Mo (×2)": 3, "C to 2 Mo (×3); O to 2 Mo; O to 3 Mo": 1}}, "search": "The learned potential PET-MAD began 36 scans and 80 guesses with the bonds half made, tried tops in 144 further arrangements of the spectators, and refined the lowest. DFT tried 4 of its lowest paths, and a lower one may exist. Moves between sites, of the spectators too, are taken to be faster than the step.", "known_errors": ["Against 15 barriers of small molecules on Ru, Rh, Ir and NiAl, derived from measurements (three are those of functionals that match molecular beams, one of them RPBE), the mean absolute error was 0.41 eV (46% of the mean size) in rev-vdW-DF2, 0.50 (55%) in r²SCAN+rVV10, 0.35 (39%) in optB88-vdW and 0.16 (18%) in RPBE. On average rev-vdW-DF2 put the 7 from the gas 0.56 eV (77%) too low, the 5 splittings on the surface 0.29 eV (31%) too low and the 3 recombinations 0.28 eV (22%) too high. In rev-vdW-DF2, 29 differences between them of over 0.2 eV (0.87 on average) were 58% off, and 86% had the right sign. So rev-vdW-DF2 missed our pass mark (0.2 eV and 25%, with differences under 50% off and 85% right in sign). RPBE met it. Trends between faces are barely tested. No measured case had a halogen, a precursor or a large ligand, or was on Mo or a silicide.", "That check is of clean faces. Among spectators only two values were checked, water's binding among O on Ru and CO's barrier to burning among O on Rh (with 0.44 of a layer, against the measured 0.5), and the mean absolute error was 0.18 eV (20% of the mean size) in rev-vdW-DF2, 0.33 (37%) in r²SCAN+rVV10, 0.18 (21%) in optB88-vdW and 0.27 (30%) in RPBE. These are too few for a pass.", "A lower arrangement may exist. A fragment that is no step's reactant has seldom had such a start.", "Of 161 random states and tops on covered faces, a search twice as long from another seed found one lower by over 0.1 eV for 29 (18%), by 1.12 eV at most, and only a higher one for 25. It found one for 1 of the 2 that had none.", "In 14 random cases with no spin in the narrower cells, VASP's r²SCAN+rVV10 gave the saddles' heights over their two ends within 0.008 eV of this program's on average (1.0% of their mean size), and 0.04 eV at worst."], "outcome": "On the lowest proposed path DFT couldn't converge this step's saddle, so the barrier is only an estimate, which may be too high or too low. The top is no stationary point: DFT relaxed it with its reacting coordinates held where PET-MAD's path was highest, and with springs on any other bond within the adsorbate that was about to part. ", "in_rev-vdW-DF2": {"apart": {"H*": "H to 3 Mo"}, "at_the_top": {"bonds_to_the_slab_Å": {"O1–Mo(s)": [2.15], "H2–Mo(s)": [2.13]}, "own_bonds_Å": {"O1–O3": 1.5, "O3–H4": 0.99}, "bader_charge_e": -0.56, "bader_charges_e": {"O1": -0.57, "H2": 0.08, "O3": -0.58, "H4": 0.51}, "work_function_eV": {"the_layer_alone": 3.74, "with_it": 3.91}, "wavenumbers_cm-1": "1263i 44i 98 111 204 311 394 582 839 980 1252 3356", "to_the_nearest_spectators_Å": ["O1–H(l) 2.10", "H4–H(l) 2.14", "H4–O(l) 2.38"], "structure_Å": "O1 0.00 0.00 2.05; H2 -1.06 -0.45 1.46; O3 -0.13 1.22 2.91; H4 -0.77 1.75 2.37; Mo(s) 0.38 0.15 -0.07; Mo(s) -2.38 0.04 -0.14; H(l) -0.01 -2.02 2.61; H(l) -2.58 2.14 3.45; O(l) -0.99 4.00 1.61"}}, "notes": ["H2O2* has no energy on this layer, as no state was found in which both stay whole, with no bond between them that would count as another species.", "OOH* has no energy on this layer, as no state was found in which both stay whole, with no bond between them that would count as another species.", "Some of the clean face's values are from a cell of another width.", "The clean face's top is no saddle."], "run_times": ["a search for a fragment's layers with the learned potential PET-MAD (212 atoms): 4,289 s on 16 vCPUs (AMD EPYC).", "anneals by molecular dynamics, and relaxations with a learned potential, and not DFT (156 atoms): 136 s on one shared H100.", "relaxations with a learned potential, and not DFT (156 atoms): 3 s on one shared H100.", "rev-vdW-DF2 relaxation of a slab in our DFT code, 4 runs (156 atoms): 498 to 811 s each on 16 vCPUs (AMD EPYC).", "a run of our DFT code that needed more memory, 3 runs (156 to 160 atoms): 278 to 345 s each on 16 vCPUs (AMD EPYC).", "rev-vdW-DF2 single point on a slab in our DFT code, with a search for lower electronic states, 3 runs (156 to 160 atoms): 310 to 485 s each on 32 vCPUs (AMD EPYC).", "a search for a fragment's poses with the learned potential PET-MAD (104 atoms): 360 s on 16 vCPUs (AMD EPYC).", "a search for a step's saddles with the learned potential PET-MAD, 2 runs (104 to 160 atoms): 4,035 to 7,217 s each on 16 vCPUs (AMD EPYC, Intel Xeon).", "a search for a fragment's poses among spectators with the learned potential PET-MAD (160 atoms): 1,083 s on 16 vCPUs (AMD EPYC).", "rev-vdW-DF2 search for a saddle and its ends in our DFT code, with the learned potential PET-MAD choosing the steps (160 atoms): 4,485 s on 16 vCPUs (AMD EPYC).", "r²SCAN+rVV10 single point on a slab in our DFT code, with a search for lower electronic states, 2 runs (156 to 160 atoms): 420 to 663 s each on 16 vCPUs (AMD EPYC, Intel Xeon).", "optB88-vdW single point on a slab in our DFT code, with a search for lower electronic states, 2 runs (156 to 160 atoms): 149 to 179 s each on 16 vCPUs (AMD EPYC).", "RPBE single point on a slab in our DFT code, with a search for lower electronic states, 2 runs (156 to 160 atoms): 133 to 149 s each on 16 vCPUs (AMD EPYC).", "rev-vdW-DF2 single point on a slab in our DFT code, with a search for lower electronic states (156 atoms): 78 s on 16 vCPUs (AMD EPYC).", "rev-vdW-DF2 force constants of an adsorbate by finite differences in our DFT code (160 atoms): 1,657 s on 16 vCPUs (Intel Xeon)."]}